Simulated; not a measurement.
{"formula": "AgAlSeS", "space_group": "Cc", "property": "point defect", "of": {"defect": "N on S's site"}, "method": {"name": "DD-RSH-CAM supercell at one k-point, with the atoms held where r²SCAN left them after a search in PBEsol, and corrected for its size", "program": "VASP 6.6.1, with our DFT code for the band gap and the permittivities, and pydefect 0.10.1 for the correction", "known_error": "Four deep acceptors' levels were 0.4 to 1.2 eV deeper than measured."}, "notes": ["Charges from +1 to −1 were calculated, in a supercell of 48 atoms whose images lie 10.7 Å apart. There, at one mean-value k-point, away from Γ, VASP relaxed nine defect structures with PBEsol, and then, with r²SCAN, the best at each charge that the defect held. A relaxation stops, often at its first step in the second functional, once it is predicted to gain under 4 meV more in the first or 8 meV in the second, and that gain is counted. One that runs out of steps may have up to 50 meV left. The size correction (after Kumagai and Oba) uses a static permittivity of 7.8 to 8.3 by axis.", "VASP then ran DD-RSH-CAM on four of the defect's structures and on the perfect cell, with the atoms held. Those are the states that were stable in r²SCAN or might become so, and the hybrid hasn't tested any other charge. The valence-band top is the perfect cell's highest level, moved by r²SCAN's step from its k-point to the true top, and the gap of 3.3 eV is DD-RSH-CAM's by our DFT code. DD-RSH-CAM's share of exact exchange falls from 100% at short range to 18% at long range, which is the inverse of the crystal's electronic permittivity, and is half way between at 0.4 Å.", "Only the nearest neighbours are listed, so longer bonds may be left out.", "The remaining notes are on the crystal's structure and ground state.", "r²SCAN puts Cu's and Ag's filled d levels too high, so such a compound's gap is typically 0.6 to 1.1 eV too narrow, and can close."], "values": {"host_band_gap_eV": 3.32, "stable_charges": [0, -1], "further_charges_may_be_stable": true, "transition_levels": [{"charges": "0/-1", "above_valence_band_eV": 0.87, "below_conduction_band_eV": 2.46}]}, "structure": {"cell": {"a": 8.291, "b": 8.303, "c": 6.677, "beta": 127.36}, "sites": [["Ag", "4a", 0, 0.1414, 0], ["Al", "4a", 0.016, 0.3799, 0.5011], ["Se", "4a", 0.1545, 0.1399, 0.747], ["S", "4a", 0.1173, 0.4013, 0.2543]], "relaxed_in": "r²SCAN", "starting_structure": "a calculated one, made by putting other elements into a structure from the Materials Project or the Crystallography Open Database and relaxing it with the learned potential PET-OMat"}, "ground_state": {"method": "r²SCAN", "program": "our DFT code", "energy_above_hull_meV_per_atom": 4, "magnetic_order": "none"}, "notes_on_the_results": {"notes": ["As the Fermi level rises through the gap, the defect's charge goes from 0 to −1. (0/−1) lies 0.87 eV above the valence-band top and 2.46 eV below the conduction-band bottom. No positive state was found to be stable in the gap (but no starting structure put a second hole into the first one's distortion).", "Counting from the valence-band top, the study from r²SCAN's energies, in HSE06's gap of 2.7 eV, has (0/−1) at 0.70 eV. That puts (0/−1) 1.98 eV below HSE06's conduction-band bottom. That study's energy at a charge of 0 isn't plain r²SCAN's, whose self-interaction tends to spread a carrier. The trapped hole's energy is taken from its orbital, as calculated in the same structure without that carrier.", "At a charge of −1, it has 2 Al at 1.80 Å and 2 Ag at 2.27 Å, where S had 2 Al at 2.27 Å and 2 Ag at 2.55 Å, and lies 0.3 Å off the site. At a charge of 0, with one unpaired electron and 55% of the atoms' spin on one N, it has 2 Al at 1.85 Å and 2 Ag at 2.22 to 2.25 Å, where S had 2 Al at 2.27 Å and 2 Ag at 2.55 Å, and lies 0.3 Å off the site.", "With self-interaction taken out, the study in r²SCAN traps a hole 0.70 eV from the valence-band top, at a charge of 0. Methods can differ by half an eV or more on such a carrier, even on one structure."]}, "run_times": {"this_property": ["Our DFT code, r²SCAN DFPT permittivity and Born charges with their ground state (8 atoms, 80 k-points, further k-points of its own for the field's response): 33 s on 16 vCPUs (AMD EPYC).", "Our DFT code, RPA@r²SCAN dielectric matrix at one q-point with its ground state (8 atoms, 4 k-points, 762 empty bands, 150 eV screening cutoff): 25 s on 16 vCPUs (AMD EPYC).", "Our DFT code, DD-RSH-CAM single point (8 atoms, 60 k-points): 80 s on 16 vCPUs (AMD EPYC).", "Our DFT code, DD-RSH-CAM's screened stand-in single point with band energies (8 atoms, 60 k-points, bands at 3 k-points): 55 s on 16 vCPUs (AMD EPYC).", "Our DFT code, r²SCAN single point (8 atoms, 60 k-points): 10 s on 4 vCPUs (AMD EPYC).", "Our DFT code, HSE06 single point with band energies (8 atoms, 60 k-points, bands at 3 k-points): 54 s on 16 vCPUs (AMD EPYC).", "Our DFT code, r²SCAN single point with band energies (8 atoms, 5×5×5 k-mesh, bands at 4 k-points): 14 s on 4 vCPUs (AMD EPYC).", "Our DFT code, r²SCAN DFPT Γ-point phonons, permittivity and Born charges with their ground state (8 atoms, 80 k-points, further k-points of its own for the field's response): 42 s on 16 vCPUs (AMD EPYC).", "pydefect, finite-size charge corrections, 14 runs: 2 to 4 s each on 4 vCPUs (AMD EPYC), summing to 40 s.", "Its runs, timed or not, include those on the perfect crystal, and the semilocal search for the defect's structures."]}}